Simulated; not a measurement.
{"formula": "Zn4P6ON12", "space_group": "I-43m", "property": "vacancy", "of": {"defect": "O vacancy", "charge": 0}, "method": {"name": "r²SCAN supercell, relaxed in a fixed cell", "program": "dft", "known_error": "In 25 pure metals the vacancy's energy was 0.3 eV from the measured one on average and up to 1.1 eV off, and O's in twelve oxides 0.8 eV and up to 1.9; no alloy or metallic compound was checked, and of magnetic compounds only two oxides, whose O vacancies were 0.3 and 0.9 eV too high."}, "notes": ["It is in a supercell of 92 atoms that repeats every 11.3 Å.", "In the compound the chemical potential of O is at most its element's, and wherever it is lower, the vacancy costs less by as much.", "Only the neutral defect was calculated, though in a crystal with a gap a charged one may cost less.", "The remaining notes are on the crystal's structure and ground state.", "The gap in r²SCAN is typically 20 to 30% too narrow, by our tests."], "values": {"formation_energy_with_its_atom_put_in_its_element_eV": 4.86, "the_same_with_no_atom_moved_eV": 4.86, "element_as": "O₂ molecules", "change_of_net_moment_muB": 0.0}, "structure": {"cell": {"a": 8.023}, "sites": [["Zn", "8c", 0.1483, 0.1483, 0.1483], ["P", "12d", 0.25, 0.5, 0], ["O", "2a", 0, 0, 0], ["N", "24g", 0.1374, 0.1374, 0.4015]], "relaxed_in": "r²SCAN", "starting_structure": "a calculated one from the Materials Project"}, "ground_state": {"method": "r²SCAN", "program": "dft", "energy_above_hull_meV_per_atom": 0, "magnetic_order": "none"}, "notes_on_the_results": {"notes": ["Relaxing moves the nearest atoms: 4 Zn by 0.01 Å inwards.", "The crystal's gap in r²SCAN is 3.52 eV, and the vacancy leaves no level deep in it, and no free electrons or holes. Its filled levels lie up to about 0.3 eV above the valence band, so any electrons that it frees lie there or lower.", "A learned potential (PET-OMat) gave DFT its first guess, and found no other low minimum by pushing the atoms around this vacancy."]}, "run_times": {"this_property": ["The learned potential PET-OMat, relaxations of a supercell with a vacancy (91 atoms, 1 defect position): 67 s on 16 vCPUs (AMD EPYC).", "r²SCAN relaxation in a fixed cell, 2 runs (2×2×2 k-mesh): 13 s (92 atoms, 3 steps) and 16 s (91 atoms, 5 steps) on 16 vCPUs (AMD EPYC).", "r²SCAN single point, 3 runs (91 atoms): from 14 s (16 k-points) to 18 s (2×2×2 k-mesh, spin-polarised) on 16 vCPUs (AMD EPYC), summing to 48 s.", "r²SCAN single point, 2 runs: 12 s (23 atoms, 4×4×4 k-mesh) and 26 s (91 atoms, 2×2×2 k-mesh) on 4 vCPUs (AMD EPYC).", "r²SCAN single point (23 atoms, 32 k-points): 6 s on 4 vCPUs (Intel Xeon 6975P-C).", "Together these used 41 vCPU-minutes.", "Its runs, timed or not, include those on the perfect crystal, but not any shared ones behind its element's energy."]}}